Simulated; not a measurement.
{"formula": "LiBC", "space_group": "P6_3/mmc", "property": "pair of antisites", "of": {"defect": "B and Li on each other's sites", "ends_as": "another defect, in which an exchanged atom lies far from the site that it was given", "charge": 0}, "method": {"name": "r²SCAN supercell, relaxed in a fixed cell", "program": "dft", "known_error": "It wasn't checked against measurement; in our tests larger cells changed it by up to 0.52 eV, and may change it by more where the two atoms aren't neighbours or leave their sites."}, "notes": ["Two nearby atoms of unlike elements, from among B and Li, were exchanged in a supercell of 120 atoms that repeats every 10.1 Å, and all atoms were relaxed in the fixed cell.", "Only the neutral defect was calculated, though in a crystal with a gap a charged one may cost less."], "values": {"energy_to_exchange_two_nearby_atoms_eV": 8.38}, "structure": {"cell": {"a": 2.74, "c": 7.003}, "sites": [["Li", "2a", 0, 0, 0], ["B", "2c", "1/3", "2/3", 0.25], ["C", "2d", "1/3", "2/3", 0.75]], "relaxed_in": "r²SCAN", "starting_structure": "a calculated one from the Materials Project"}, "ground_state": {"method": "r²SCAN", "program": "dft", "energy_above_hull_meV_per_atom": 0, "magnetic_order": "none"}, "notes_on_the_results": {"notes": ["The cheapest pair that stays exchanged is B–Li (3.62 Å), whose exchange takes 8.38 eV.", "The exchanged B ends 1.0 Å from the site that it was given, so the energy is that of what the swap turns into, and not of a plain pair of antisites. The distances that shorten by 0.4 Å or more, to under 3.6 Å, are 1 B–C from 2.36 to 1.46 Å, 1 B–B from 2.36 to 1.67 Å, 2 B–Li from 2.74 to 2.29 Å, 2 B–C from 2.36 to 1.75 Å, 1 B–Li from 3.62 to 3.11 Å, 2 C–Li from 3.62 to 3.15 Å and 8 more, which may include new bonds. In all, 1 B and 1 C move by 1.0 Å.", "The crystal's gap in r²SCAN is 1.09 eV, and the swap leaves 2.0 electrons in it, about 0.8 eV above the valence band. In so small a cell, the swap's energy can lie 0.5 eV from a lone one's.", "A learned potential (PET-OMat) gave DFT its first guess. It also pushed the atoms around this pair to look for other minima, and the lowest that it reached in that way led DFT to the form that counts. Also relaxed: B–Li (3.62 Å) from its first guess, 0.76 eV higher. B–Li (2.36 Å) doesn't count, since on relaxing one of the two atoms goes back to its own site. But the exchange of B–Li (2.36 Å) then leaves another defect, with an atom of Li 1.5 Å from the nearest Li site. That takes only about 3.8 eV, on the relaxation's k-points and with no further check, so the crystal may disorder more easily than its swap suggests.", "The remaining notes are on the crystal's structure and ground state.", "At its size, the gap in r²SCAN is typically 20 to 40% too narrow, by our tests, and can be under half the real one."]}, "run_times": {"this_property": ["The learned potential PET-OMat, relaxations of a supercell with an antisite pair, 2 runs (120 atoms, 1 defect position): 80 s to 1.7 min each on 16 vCPUs (AMD EPYC).", "r²SCAN relaxation in a fixed cell, 5 runs (120 atoms, 8 k-points): from 25 s (5 steps) to 69 s (spin-polarised, 11 steps) on 16 vCPUs (AMD EPYC), summing to 4.1 min.", "r²SCAN single point, 9 runs (120 atoms): from 26 s to 41 s (both of those: 8 k-points, spin-polarised) on 16 vCPUs (AMD EPYC), summing to 5.1 min.", "r²SCAN single point, 2 runs (6 atoms): 5 s (160 k-points) and 11 s (540 k-points) on 4 vCPUs (AMD EPYC).", "Together these used 3.3 vCPU-hours.", "Its runs, timed or not, include those on the perfect crystal."]}}